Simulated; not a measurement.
{"formula": "ZrSnSe2S2", "space_group": "Pmn2_1", "property": "Bader charges", "method": {"name": "r²SCAN+rVV10, with Bader's analysis of the density", "program": "our DFT code", "known_error": "In our tests on over 100 crystals, our DFT code's and VASP's mean charges of an element differed by 0.01 e in the median, and by about 0.3 e at most, in perchlorates, where our DFT code's match a calculation with all the electrons."}, "notes": ["A Bader charge is not an oxidation state: in a salt it's usually smaller, and in an alloy it also counts how the atoms share the space.", "Our own script averages the atoms' charges, and gives any maximum of the density on a bond between two like atoms of a non-metal or metalloid to those atoms.", "The values leave out spin–orbit coupling."], "caution": "The crystal's structure or ground state is in some doubt; see the notes after the results.", "structure": {"cell": {"a": 3.729, "b": 6.583, "c": 12.206}, "sites": [["Zr", "2a", 0, 0.0879, 0], ["Sn", "2a", 0, 0.4145, 0.4971], ["Se", "2a", 0, 0.4296, 0.1291], ["Se", "2a", 0, 0.7476, 0.8673], ["S", "2a", 0, 0.0742, 0.6146], ["S", "2a", 0, 0.7547, 0.3829]], "relaxed_in": "r²SCAN+rVV10", "starting_structure": "a calculated one from the Open Quantum Materials Database"}, "values": {"mean_charges_e": {"Zr": 2.18, "Sn": 1.47, "Se": -0.76, "S": -1.06}, "mean_basin_volumes_Å3": {"Zr": 12.8, "Sn": 15.8, "Se": 30.9, "S": 29.7}}, "ground_state": {"method": "r²SCAN+rVV10", "program": "our DFT code", "energy_above_hull_meV_per_atom": 91, "magnetic_order": "none"}, "notes_on_the_results": {"notes": ["The remaining notes are on the crystal's structure and ground state.", "The crystal's relaxation moved far from the starting structure.", "In r²SCAN+rVV10, a gap as narrow as this crystal's is often half the real one, or less."]}, "run_times": {"this_property": ["Our DFT code, r²SCAN+rVV10 single point with Bader charges (12 atoms, 150 k-points): 43 s on 4 vCPUs (AMD EPYC)."]}}